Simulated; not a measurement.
{"formula": "La2MgRu", "space_group": "Cmcm", "property": "plasma frequency and Fermi velocity", "method": {"name": "r²SCAN+rVV10", "program": "The DFT code and BoltzTraP2 26.3.1", "known_error": "In our tests on 28 metals, its plasma frequencies missed the measured ones by 13% in the median and were mostly too high, most of all in the magnets Fe and FeSn, at 1.7 and 2.6 times the measured."}, "notes": ["BoltzTraP2 interpolated the bands from 1065 irreducible k-points. The sums over the Fermi surface are at 300 K, without spin–orbit coupling. The plasma frequency is Drude's, unscreened. All electrons are taken to have one mean free path λ, which isn't calculated. Correlations that make electrons heavier are left out."], "values": {"plasma_frequency_eV": 2.62, "rms_fermi_velocity_1e5_m_per_s": 3.37, "resistivity_times_mean_free_path_1e-16_ohm_m2": 26.3, "lowest_plasma_frequency_eV": 2.28, "highest_plasma_frequency_eV": 2.88, "resistivity_times_mean_free_path_along_best_axis_1e-16_ohm_m2": 22.2, "resistivity_times_mean_free_path_along_worst_axis_1e-16_ohm_m2": 32.4}, "structure": {"cell": {"a": 4.073, "b": 15.84, "c": 7.228}, "sites": [["La", "8f", 0, 0.1512, -0.0002], ["Mg", "4c", 0, 0.5113, 0.25], ["Ru", "4c", 0, 0.683, 0.25]], "relaxed_in": "r²SCAN+rVV10", "starting_structure": "a calculated one from the Alexandria database"}, "ground_state": {"method": "r²SCAN+rVV10", "program": "dft", "energy_above_hull_meV_per_atom": 81, "magnetic_order": "none"}, "notes_on_the_results": {"notes": ["The plasma frequency is 2.88 eV along a, 2.65 along c and 2.28 along b, with a root mean square of 2.62. On their own k-mesh, these sums have 0.67 states per eV and atom at the Fermi level.", "The resistivity times λ is 22.2 × 10⁻¹⁶ Ω m² along a, 26.3 along c and 32.4 along b, with a harmonic mean of 26.3."]}, "run_times": {"this_property": ["r²SCAN+rVV10 single point with band energies, 7 runs (8 atoms, 240 k-points): from 10 s (bands at 80 k-points) to 32 s (bands at 1,065 k-points) on 16 vCPUs (AMD EPYC), summing to 2.0 min.", "BoltzTraP2, band interpolation and Boltzmann transport, 4 runs (8 atoms, 6 bands): from 2 s (80 irreducible k-points) to 7 s (1,065 irreducible k-points) on 4 vCPUs (AMD EPYC), summing to 15 s.", "Together these used 34 vCPU-minutes."]}}